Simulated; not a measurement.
{"formula": "CrMnRh6", "space_group": "P-6m2", "property": "electric field gradients and quadrupole couplings", "method": {"name": "r²SCAN", "program": "dft", "known_error": "In our tests on 74 crystals, none a known magnet or with a U, 83 quadrupole couplings lay typically 10% from the measured ones, but small ones can be far off, and in four salts with nearly degenerate d orbitals Fe's Mössbauer splittings were mostly 1.6 to 3 times too large."}, "notes": ["The gradients are for atoms at rest. Vzz is the tensor's principal value of largest size. A coupling is the size of eQVzz/h, for the isotope's tabulated quadrupole moment Q (Stone, IAEA, INDC(NDS)-0833, 2021). A site's number counts its element's sites in the structure's order.", "The remaining notes are on the crystal's structure and ground state.", "r²SCAN puts the magnetic metals Cr, Fe and Co too low in energy beside many of their compounds, so one that has been made can seem unstable, most of all where that element is among its competing phases.", "r²SCAN can give a metal moments that are too large, or that the real one lacks, and can choose the wrong order."], "caution": "Some of these results are doubtful; see the notes after them.", "values": {"sites": {"Cr": {"Vzz_1e21_V_per_m2": -0.31, "asymmetry": 0.98, "isotope": "53Cr", "quadrupole_coupling_size_MHz": 1.14, "highest_NQR_line_MHz": 0.654}, "Mn": {"Vzz_1e21_V_per_m2": -0.45, "asymmetry": 0.83, "Vzz_axis": "at 38° to its shortest bond (to Rh)", "isotope": "55Mn", "quadrupole_coupling_size_MHz": 3.58, "highest_NQR_line_MHz": 0.973}, "Rh1": {"Vzz_1e21_V_per_m2": 2.15, "asymmetry": 0.28}, "Rh2": {"Vzz_1e21_V_per_m2": -1.88, "asymmetry": 0.55}}}, "structure": {"cell": {"a": 5.404, "c": 4.306}, "sites": [["Cr", "1a", 0, 0, 0], ["Mn", "1d", "1/3", "2/3", 0.5], ["Rh", "3j", 0.5, 0.5, 0], ["Rh", "3k", 0.8353, 0.1647, 0.5]], "relaxed_in": "r²SCAN", "starting_structure": "a calculated one from the Open Quantum Materials Database"}, "ground_state": {"method": "r²SCAN", "program": "dft", "energy_above_hull_meV_per_atom": 22, "magnetic_order": "antiferromagnetic"}, "notes_on_the_results": {"notes": ["By Löwdin's projections, Mn's d orbitals hold 5.53 electrons, and dxy + dx²−y² − (dxz + dyz)/2 − dz² is −0.02, with z along the axis of Vzz. These counts move charge from anions to cations, so they compare only between sites with like neighbours, and to about 0.03 electron. A positive imbalance makes Vzz more positive, but uneven p orbitals, which aren't counted, often outweigh it.", "At Cr, Rh1 and Rh2, a coarser mesh of k-points may change the gradient by up to a quarter, or by 0.04 × 10²¹ V/m² where it is small.", "The gradients are those of the magnetic state, whose order, uneven filling of the orbitals or slight distortion can give a site a gradient or an asymmetry that the structure's symmetry forbids. Where it makes a site's atoms differ, the largest is given. Vzz runs from −0.31 to −0.18 at Cr, from +0.74 to +2.15 at Rh1 and from −1.88 to +1.31 at Rh2. An NQR line leaves out the hyperfine field of that order, which would split it.", "Where the asymmetry is near 1, Vzz's sign and axis say little."]}, "run_times": {"this_property": ["r²SCAN single point with electric field gradients, 2 runs (32 atoms, spin-polarised): 2.9 min (128 k-points) and 12 min (224 k-points) on 16 vCPUs.", "r²SCAN single point (32 atoms, 300 k-points, spin-polarised): 18 min on 16 vCPUs (Intel Xeon).", "Together these used 8.7 vCPU-hours."]}}